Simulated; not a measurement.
{"formula": "Rb2Zn5As4", "space_group": "Cmcm", "property": "elastic stiffness", "method": {"name": "r²SCAN, from the stresses under strains of about 1% with the atoms relaxed, at 0 K", "program": "dft", "known_error": "In our tests of r²SCAN on semiconductors and insulators without moments, the bulk modulus was typically 6% from the measured one (167 crystals), and the shear modulus 4%, mostly too high (57)."}, "notes": ["The constants are the independent ones, in Voigt's notation, with x along a and y in the plane of a and b.", "The first three moduli are a polycrystal's, as Hill's means of Reuss's and Voigt's bounds, and they give the sound speeds and the Debye temperature. The hydrostatic bulk modulus is a single crystal's, in the limit of zero pressure. The minimum conductivity is Cahill's estimate of what vibrations alone would carry in the same solid fully disordered, at high temperature, and isn't the crystal's.", "An elastically stable crystal can still have unstable vibrations."], "values": {"bulk_modulus_GPa": 50.6, "shear_modulus_GPa": 31.8, "young_modulus_GPa": 78.8, "poisson_ratio": 0.24, "elastically_stable": true, "elastic_constants_GPa": {"C11": 113, "C12": 26.8, "C13": 27.2, "C22": 84.7, "C23": 19.0, "C33": 117, "C44": 23.0, "C55": 29.6, "C66": 30.0}, "density_g_per_cm3": 5.45, "hydrostatic_bulk_modulus_GPa": 50.0, "bulk_modulus_bounds_GPa": [50.0, 51.2], "shear_modulus_bounds_GPa": [30.9, 32.6], "universal_anisotropy_index": 0.3, "bulk_over_shear_modulus": 1.59, "young_moduli_along_x_y_z_GPa": [100, 76.9, 109], "linear_compressibilities_along_x_y_z_per_TPa": [5.36, 8.8, 5.86], "longitudinal_sound_speed_km_per_s": 4.13, "transverse_sound_speed_km_per_s": 2.41, "mean_sound_speed_km_per_s": 2.68, "debye_temperature_K": 284, "minimum_lattice_thermal_conductivity_W_per_m_K": 0.63}, "structure": {"cell": {"a": 11.647, "b": 7.105, "c": 11.745}, "sites": [["Rb", "8e", 0.2174, 0, 0], ["Zn", "4c", 0, 0.0111, 0.25], ["Zn", "8f", 0, 0.344, 0.6082], ["Zn", "8g", 0.1442, 0.3845, 0.25], ["As", "8f", 0, 0.2819, 0.0999], ["As", "8g", 0.1559, 0.7583, 0.25]], "relaxed_in": "r²SCAN", "starting_structure": "a measured one from the Crystallography Open Database"}, "ground_state": {"method": "r²SCAN", "program": "dft", "energy_above_hull_meV_per_atom": 4, "magnetic_order": "none"}, "notes_on_the_results": {"notes": ["The remaining notes are on the crystal's structure and ground state.", "At its size, the gap in r²SCAN is typically 20 to 40% too narrow, by our tests, and can be under half the real one."]}, "run_times": {"this_property": ["r²SCAN relaxation in a fixed cell for the elastic constants, 4 runs (22 atoms, 108 k-points): from 4 s to 5 s (both of those: 4 steps) on one H100 GPU, summing to 18 s.", "r²SCAN relaxation in a fixed cell for the elastic constants, 2 runs (22 atoms, 108 k-points, 4 steps): 29 to 31 s each on 16 vCPUs (AMD EPYC).", "r²SCAN relaxation in a fixed cell for the elastic constants (22 atoms, 108 k-points, 2 steps): 43 s on 4 vCPUs (Intel Xeon 6975P-C).", "Together these used 19 vCPU-minutes and 18 s of an H100."]}}